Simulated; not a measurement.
{"formula": "C10H21Cl2N3OPt", "space_group": "P-1", "property": "refractive index and optical absorption", "method": {"name": "r²SCAN+rVV10 by independent particles, moved to HSE06's gap, without excitons, local fields, phonons or spin–orbit coupling", "program": "dft", "known_error": "In our tests on three crystals of molecules or rare-gas atoms the refractive index was 6 to 9% too high, partly because their relaxed cells are denser than the measured ones."}, "notes": ["If p, d or f levels of Pt form a band edge, spin–orbit coupling mixes them, which can brighten a weak or forbidden transition, though not one that parity forbids, and can shrink the spread between polarisations.", "If this gap lies between the filled and the empty d levels of Pt, excitations within that shell can absorb light far below it.", "The onsets rest on HSE06's gap, which is too narrow in such crystals, and leave out excitons, which lower a real edge and so take back much of that error, or reverse it. In our two tests, that gap lay 0.3 and 0.4 eV above the measured edge of absorption.", "Coordinates of k are in the reciprocal axes of the conventional cell.", "The remaining notes are on the crystal's structure and ground state.", "In a crystal of molecules, the gap in r²SCAN+rVV10 was typically 35 to 45% narrower than by G₀W₀ in our tests.", "With spin–orbit coupling a gap in r²SCAN+rVV10 is usually too narrow, so it needn't be nearer the real one than the gap without."], "caution": "Some of these results are doubtful; see the notes after them.", "values": {"refractive_index_at_long_wavelengths": 1.71, "electronic_permittivity": 2.91, "refractive_index_at_589_nm": 1.73, "refractive_index_at_589_nm_by_polarisation": {"at 27° from b": 1.68, "at 31° from c": 1.73, "at 47° from a": 1.77}, "birefringence_at_long_wavelengths": 0.08, "birefringence_at_589_nm": 0.087, "abbe_number": 45, "onset_of_direct_absorption_at_1_per_μm_eV": 5.08, "onset_above_band_gap_eV": 0.1, "onset_of_direct_absorption_at_10_per_μm_eV": 6.39, "direct_absorption_at_589_nm_per_μm": 0, "efficiency_of_an_ideal_solar_cell_0.5_μm_thick_by_direct_absorption_percent": 0.0}, "structure": {"cell": {"a": 6.174, "b": 6.822, "c": 16.41, "alpha": 84.43, "beta": 100.76, "gamma": 92.16}, "sites": [["N", "2i", 0.1984, 0.2064, 0.2366], ["N", "2i", 0.2577, 0.1681, 0.4092], ["N", "2i", 0.2049, 0.7528, 0.0081], ["H", "2i", -0.0265, 0.6094, 0.5985], ["H", "2i", 0.0327, 0.5763, 0.762], ["H", "2i", 0.0594, 0.1919, 0.9396], ["H", "2i", 0.1337, 0.1769, 0.1766], ["H", "2i", 0.2204, 0.1071, 0.4646], ["H", "2i", 0.1924, 0.5044, 0.1899], ["H", "2i", 0.2239, 0.6439, 0.323], ["H", "2i", 0.291, 0.4459, 0.4569], ["H", "2i", 0.2686, 0.8294, 0.1302], ["H", "2i", 0.2244, 0.5505, 0.9212], ["H", "2i", 0.2429, 0.8029, 0.8834], ["H", "2i", 0.2636, 0.7751, 0.6663], ["H", "2i", 0.4558, 0.6589, 0.1076], ["H", "2i", 0.4731, 0.9111, 0.0711], ["H", "2i", 0.4705, 0.0233, 0.2455], ["H", "2i", 0.5244, -0.0155, 0.4102], ["H", "2i", 0.4696, 0.6921, 0.953], ["H", "2i", 0.5007, 0.2634, 0.1968], ["H", "2i", 0.5953, 0.2004, 0.4632], ["H", "2i", 0.3924, 0.4691, 0.6145], ["H", "2i", 0.428, 0.4441, 0.7233], ["Pt", "2i", -0.068, 0.9821, 0.6809], ["C", "2i", 0.0123, 0.2321, -0.0027], ["C", "2i", 0.1455, 0.4149, 0.2432], ["C", "2i", 0.2021, 0.3807, 0.4014], ["C", "2i", 0.2682, 0.4898, 0.324], ["C", "2i", 0.2902, 0.6957, 0.9372], ["C", "2i", 0.3594, 0.7899, 0.0833], ["C", "2i", 0.4409, 0.1788, 0.2487], ["C", "2i", 0.4953, 0.1419, 0.4078], ["C", "2i", 0.5164, 0.4711, 0.3293], ["C", "2i", 0.5606, 0.2522, 0.3303], ["O", "2i", 0.1505, 0.2599, 0.0604], ["Cl", "2i", 0.0532, 0.1937, 0.5781], ["Cl", "2i", 0.1355, 0.144, 0.7891]], "relaxed_in": "r²SCAN+rVV10", "starting_structure": "a measured one from the Crystallography Open Database"}, "ground_state": {"method": "r²SCAN+rVV10", "program": "dft", "energy_above_hull_meV_per_atom": 143, "magnetic_order": "none"}, "notes_on_the_results": {"notes": ["Every transition is moved up by 1.28 eV, which makes the least direct gap 4.97 eV, as in HSE06. That is also its band gap.", "The transition across r²SCAN+rVV10's least direct gap, at the zone-boundary point k = (−0.5, 0.5, 0.5), is forbidden or nearly so: its Kane energy 2|p|²/m is under 0.01 eV. The first transition at that point whose mean Kane energy is 1 eV or more lies 1.67 eV higher.", "Some polarisation reaches 1 per μm at 5.05 eV, and each has done so by 5.20 eV. But they don't all reach it at once until 5.81 eV.", "Up to 12 eV, the mean ε₂, smoothed by 0.1 eV, has peaks of 0.20 at 5.2 eV, 4.8 at 7.1 eV and 2.1 at 7.8 eV.", "Spin–orbit coupling, which is left out, narrows the least direct gap by 0.19 eV, and may move the onsets by as much.", "The remaining notes are on the crystal's structure and ground state.", "The crystal's relaxation moved far from the starting structure.", "Its volume ends 7% smaller than in the measured structure from which it began. The calculation leaves out thermal and zero-point expansion."]}, "run_times": {"this_property": ["HSE06 single point with band energies (76 atoms, 9 k-points, bands at 7 k-points): 42 s on 16 vCPUs (Intel Xeon).", "r²SCAN+rVV10 single point with independent-particle optics (76 atoms, 32 k-points, 296 bands, k·p interpolation between the k-points): 52 s on 16 vCPUs (AMD EPYC).", "r²SCAN+rVV10 single point with independent-particle optics (76 atoms, 32 k-points, 1 k-point for the optics, 121 empty bands): 28 s on 16 vCPUs (AMD EPYC).", "Together these used 33 vCPU-minutes."]}}